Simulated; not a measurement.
{"formula": "FeTe2O5Cl", "space_group": "P2_1/c", "property": "magnetic ground state among collinear orders", "method": {"name": "r²SCAN+U+rVV10 (U = 2.5 eV on Fe)", "program": "dft", "known_error": "On oxides and halides with a U in our tests, it told rightly whether a magnet has a net moment or is an antiferromagnet in 158 of 184, missed measured ordered moments by 0.3 μB on average, and gave an order to 10 of 11 that really have none. Its competing phases and elements may have used any of our builds. Put on one zero, their energies agreed within 0.13 meV per atom in nine of ten, but about one magnetic run in fifty ended in another state."}, "notes": ["The moments are spins alone, and a site's is that within a sphere whose radius is about 0.4 of its atom's shortest bond.", "A label such as Fe1 counts that element's sites, in the structure's order.", "The values with spin–orbit coupling rest on a further run, with no atom moved and the spins started along c. All the others leave it out.", "In our tests on oxides, the gap in r²SCAN with a U missed measured ones by 0.5 eV on average, and was about as often too wide as too narrow."], "caution": "Some of these results are doubtful; see the notes after them.", "values": {"magnetic_order": "antiferromagnetic", "kind_of_order_is_decided_in_this_method": true, "net_moment_μB_per_formula_unit": 0.0, "site_moments_μB": {"Fe1": [3.94, -3.94], "Fe2": [3.92, -3.92], "O1": [0.11, -0.11], "O2": [0.04, -0.04], "O4": [0.09, -0.09], "O6": [0.13, -0.13], "O7": [0.08, -0.08], "O9": [0.1, -0.1]}, "with_spin_orbit": {"sizes_of_spin_moments_μB": {"Fe": 3.93}}, "without_it_on_the_same_k_points": {"sizes_of_spin_moments_μB": {"Fe": 3.93}}, "list_of_orders": [{"order": "spins opposed in none of the Fe1–Fe2 pairs at 3.13 Å, all at 3.30 Å, half at 4.69 Å and all of the Fe2–Fe2 pairs at 9.81 Å", "energy_meV_per_magnetic_atom": -14.5}, {"order": "the ground state's order (spins opposed in all of the Fe1–Fe2 pairs at 3.13 Å, all at 3.30 Å, half at 4.69 Å and none of the Fe2–Fe2 pairs at 9.81 Å)", "energy_meV_per_magnetic_atom": -13.8}, {"order": "spins opposed in none of the Fe1–Fe2 pairs at 3.13 Å, all at 3.30 Å, all at 4.69 Å and all of the Fe2–Fe2 pairs at 9.81 Å", "energy_meV_per_magnetic_atom": -12.0}, {"order": "parallel spins", "energy_meV_per_magnetic_atom": 0}]}, "structure": {"cell": {"a": 13.141, "b": 6.591, "c": 14.041, "beta": 108.93}, "sites": [["Fe", "4e", 0.0653, 0.2063, 0.1452], ["Fe", "4e", 0.12, 0.5007, 0.9768], ["Te", "4e", 0.1109, 0.6923, 0.2174], ["Te", "4e", 0.203, 0.5156, 0.5235], ["Te", "4e", 0.2912, 0.2044, 0.3637], ["Te", "4e", 0.3693, 0.0299, 0.6486], ["Cl", "4e", 0.3858, 0.6389, 0.7819], ["Cl", "4e", 0.4325, 0.7054, 0.05], ["O", "4e", 0.0168, 0.2522, 0.2582], ["O", "4e", 0.0386, 0.5124, 0.1042], ["O", "4e", 0.0922, 0.6991, 0.4465], ["O", "4e", 0.1013, 0.5768, 0.6364], ["O", "4e", 0.1132, 0.2144, 0.0182], ["O", "4e", 0.1925, 0.0118, 0.3787], ["O", "4e", 0.2205, 0.2323, 0.7261], ["O", "4e", 0.2203, 0.0553, 0.8951], ["O", "4e", 0.2324, 0.5933, 0.0977], ["O", "4e", 0.3416, 0.2339, 0.5533]], "relaxed_in": "r²SCAN+U+rVV10 (U = 2.5 eV on Fe)", "starting_structure": "a measured one from the Crystallography Open Database"}, "measured": ["The measured magnetic order is antiferromagnetic, in an elliptical, amplitude-modulated cycloid, at 6 K, by neutron diffraction, on a single crystal (Pregelj et al., arXiv:1310.2373, 2013).", "The measured ordered moment of its Fe atoms is about 4 μB, the largest amplitude in an elliptical, modulated cycloid, at 6 K, by neutron diffraction, on a single crystal (Pregelj et al., arXiv:1310.2373, 2013).", "A real order can be non-collinear, or repeat over a longer distance than any of the few arrangements that are calculated.", "An ordered moment that is measured by neutrons includes the orbital part, and in an antiferromagnet is lowered by zero-point fluctuations of the spins, while a calculated one is the spin within a sphere."], "ground_state": {"method": "r²SCAN+U+rVV10", "program": "dft", "energy_above_hull_meV_per_atom": 5}, "notes_on_the_results": {"notes": ["By their coarse meshes of k-points, the list's energies can be several meV off.", "Spins are opposed in all of the Fe1–Fe2 pairs at 3.14 Å and in all at 3.31 Å.", "This is the lowest state found from 56 collinear starts. The list's distances and energies, per Fe, are from rougher runs with fewer k-points, on the structure relaxed from parallel spins. With the two compared states relaxed and with the full k-points, this state lies 15.2 meV per Fe below parallel spins. The order that is lowest in the list has no final run to set against this one, so the pattern of the opposed spins is in doubt. The list leaves out further states, from −12.0 up."]}}